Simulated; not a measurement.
{"step": "AlCl3F* → AlCl3* + F*", "face": "D0₂₃-ZrAl₃(110)", "about": "Part of a network of reactions for the thermal atomic layer deposition of ZrAl3 on itself. The slab was cut from the crystal at rev-vdW-DF2's lattice (a = 4.007, c = 17.296 Å), and is 8.6 Å thick, with its lowest 57% of atoms held and Al outermost. In rev-vdW-DF2 it had the lowest surface energy of 26 endings of 5 low-index faces that aren't polar, each in its smallest cell, at chemical potentials midway between those of the film's equilibria with its two neighbouring solids. In rev-vdW-DF2's tests of this slab with Cl, CO and an adatom, a finer k-mesh than the energies' moved an energy of adsorption by up to 0.03 eV (1.9%), a wider cell (where the site was the same) by 0.01 eV (0.7%), and more held layers by 0.05 eV (3.6%), where the percentages are of those energies' mean size. The film is taken to be this form of the crystal, though it may grow in another, or be amorphous.", "method": "Plane-wave PAW DFT in our DFT code. rev-vdW-DF2 made the structures and vibrations, from starts that learned potentials proposed, and r²SCAN+rVV10, optB88-vdW and RPBE are single points on those structures. optB88-vdW is close kin to rev-vdW-DF2, so their agreement shows little, and RPBE has no dispersion, so it binds large fragments too weakly. A star marks what is adsorbed. Each fragment is alone in its cell on a clean face, where a film that grows is crowded and rough. Energies are electronic, with no zero-point energy unless they say so. The slab is Al66Zr18, with its lowest 48 atoms held, in a cell of 1.47 nm² by 25 Å, with a dipole correction. Its k-mesh is 2×2 shifted for structures and 3×3 shifted for energies, which are extrapolated from a Gaussian smearing of 0.2 eV. Each energy had a search for lower electronic states. rev-vdW-DF2's also tested for a magnet, and the other methods have spin only where it found one. Wavenumbers are with the slab held still, so by the reduced mass the stretch of a bond to one of its atoms is too low, by up to about half where that atom is much the lighter. Reactants and products are each at their lowest found, and apart, from runs that aren't among those timed here. For a metal complex that any cycle doses, a whole silane, H2, O2, O3 and N2O, that is only among the forms in which it lands from the gas. Atoms count as bonded within 1.22 times the sum of their covalent radii plus 0.1 Å, and hollows of different stacking aren't told apart.", "search": "The learned potential PET-MAD began 18 scans and 40 guesses with the bonds half made, and refined the lowest, which it also tried at 24 other places. Another learned potential climbed from 32 copies of the lowest tops. DFT tried 2 of the lowest paths, and a lower one may exist. Moves between sites and conformers are taken to be faster than the step. One calculator jumped between all these structures, which is the likely cause of any warning on its trajectory's energy.", "known_errors": ["Against 15 barriers of small molecules on Ru, Rh, Ir and NiAl, derived from measurements (three are those of functionals that match molecular beams, one of them RPBE), the mean absolute error was 0.41 eV (46% of the mean size) in rev-vdW-DF2, 0.50 (55%) in r²SCAN+rVV10, 0.35 (39%) in optB88-vdW and 0.16 (18%) in RPBE. On average rev-vdW-DF2 put the 7 from the gas 0.56 eV (77%) too low, the 5 splittings on the surface 0.29 eV (31%) too low and the 3 recombinations 0.28 eV (22%) too high. In rev-vdW-DF2, 29 differences between them of over 0.2 eV (0.87 on average) were 58% off, and 86% had the right sign. So rev-vdW-DF2 missed our pass mark (0.2 eV and 25%, with differences under 50% off and 85% right in sign). RPBE met it. Trends between faces are barely tested. No measured case had a halogen, a precursor or a large ligand, or was on Mo or a silicide.", "In all 26 whole reactions that were checked against tabulated enthalpies (of metal halides, carbonyls and RuO₄), all four methods put the way from the gaseous precursor to the film too far uphill, by a mean 1.6 to 1.9 eV a molecule (47% to 57% of the mean size). Their spread doesn't show this error, and how it's shared among the steps is unknown.", "A random 162 steps were searched again on PET-MAD alone, about three times as hard and from another seed. In rev-vdW-DF2 its top was over 0.1 eV lower (about 14% of a typical barrier) in 24, and that much higher in 11. Only 10 of the lower ones were converged saddles that lead to the products, and those were at most 0.5 eV lower.", "As a test of the program alone, VASP made r²SCAN+rVV10 single points on the same structures for 1099 steps of smaller fragments without spin. Its barriers differed from our DFT code's by a mean 0.004 eV (0.6% of their mean size), and by at most 0.03."], "outcome": "The top is a saddle that was converged on DFT's forces, with a negative curvature along its mode. DFT relaxations from its two sides gave the structures before and after it. Those could stop at 0.05 eV/Å, so either may be a shelf and no true minimum.", "top_above_the_reactants_eV": {"rev-vdW-DF2": 0.15, "r²SCAN+rVV10": 0.2, "optB88-vdW": 0.15, "RPBE": 0.09, "range": "0.11 eV, 75% of their mean size (0.05 eV without RPBE)"}, "reaction_energy_eV": {"rev-vdW-DF2": -0.18, "r²SCAN+rVV10": -0.17, "optB88-vdW": -0.17, "RPBE": -0.3, "range": "0.13 eV, 63% of their mean size (0.01 eV without RPBE)", "signs": "agree"}, "rates": {"about": "By transition-state theory, at kT/h over the highest in free energy of the top and the two sides, with no tunnelling, diffusion or count of equivalent paths. Where two fragments meet, a constant is per site, and is to be multiplied by both coverages. The adsorbate's atoms vibrate harmonically on a rigid slab, with imaginary modes and those under 50 cm⁻¹ raised to that, which understates the entropy of what is loosely bound.", "°C": [200, 300, 400], "forward": {"rev-vdW-DF2_zero_point_change_to_the_top_eV": -0.01, "rev-vdW-DF2_prefactor_over_the_top_at_300_°C_per_s": "6.7e+12", "log10_rate_constant_per_s": {"rev-vdW-DF2": [11.3, 11.6, 11.8], "r²SCAN+rVV10": [10.8, 11.2, 11.4], "optB88-vdW": [11.3, 11.6, 11.8], "RPBE": [12.0, 12.1, 12.3], "range": [1.2, 0.9, 0.9], "range_without_RPBE": [0.5, 0.4, 0.4]}}, "backward": {"rev-vdW-DF2_zero_point_change_to_the_top_eV": 0.0, "rev-vdW-DF2_prefactor_over_the_top_at_300_°C_per_s": "1.7e+12", "log10_rate_constant_per_s": {"rev-vdW-DF2": [8.7, 9.3, 9.7], "r²SCAN+rVV10": [8.3, 9.0, 9.5], "optB88-vdW": [8.8, 9.4, 9.8], "RPBE": [8.2, 8.9, 9.4], "range": [0.6, 0.5, 0.4], "range_without_RPBE": [0.5, 0.4, 0.3]}}}, "in_rev-vdW-DF2": {"apart": {"AlCl3F*": "Al to 4 Al and 1 Zr; Cl to 1 Al (×3); F to 1 Al", "AlCl3*": "Al to 4 Al and 1 Zr; Cl to 1 Al (×2)", "F*": "F to 2 Al"}, "along_the_path": {"before": {"eV_against_the_top_on_the_structures_mesh": -0.15, "parting_Al1–F5_Å": 1.92, "bonded": "Al to 4 Al and 1 Zr; Cl to 1 Al (×3); F to 1 Al"}, "top": {"eV_against_the_top_on_the_structures_mesh": 0.0, "parting_Al1–F5_Å": 2.71, "bonded": "Al to 4 Al and 1 Zr; Cl to 1 Al (×3); F to 1 Al"}, "after": {"eV_against_the_top_on_the_structures_mesh": -0.01, "parting_Al1–F5_Å": 3.08, "bonded": "Al to 4 Al and 1 Zr; Cl to 1 Al (×3); F to 1 Al"}}, "at_the_top": {"bonds_to_the_slab_Å": {"Al1–Zr(s)": [2.83], "Al1–Al(s)": [2.9, 2.91, 2.98, 3.02], "Cl2–Al(s)": [2.36], "Cl3–Al(s)": [2.53], "Cl4–Al(s)": [2.45], "F5–Al(s)": [1.72]}, "own_bonds_Å": {"Al1–Cl2": 2.38, "Al1–Cl3": 2.28, "Al1–Cl4": 2.31}, "bader_charge_e": -2.15, "bader_charges_e": {"Al1": 1.31, "Cl2": -0.86, "Cl3": -0.84, "Cl4": -0.84, "F5": -0.91}, "work_function_eV": {"clean": 4.21, "with_it": 4.73}, "d_band_centre_of_the_bonded_atoms_when_clean_eV": 1.24, "largest_move_of_a_slab_atom_Å": 0.16, "wavenumbers_cm-1": "63i 63 74 79 114 137 142 154 170 177 207 281 327 382 522", "structure_Å": "Al1 0.00 0.00 1.34; Cl2 -0.13 2.24 2.11; Cl3 -2.06 -0.38 2.23; Cl4 1.99 -0.35 2.45; F5 0.15 -2.67 1.78; Zr(s) 0.06 -0.24 -1.48; Al(s) 2.53 -0.69 0.09; Al(s) 0.56 -2.70 0.11; Al(s) -2.56 0.22 -0.17; Al(s) -0.51 2.40 -0.21"}}, "run_times": ["a search for a fragment's poses with the learned potential PET-MAD (89 atoms): 973 s on 16 vCPUs (Intel Xeon).", "a search for a step's saddles with the learned potential PET-MAD (89 atoms): 604 s on 16 vCPUs (AMD EPYC).", "rev-vdW-DF2 search for a saddle and its ends in our DFT code, with the learned potential PET-MAD choosing the steps (89 atoms): 309 s on 16 vCPUs (AMD EPYC).", "rev-vdW-DF2 relaxation of a slab in our DFT code (84 atoms): 34 s on 16 vCPUs (Intel Xeon).", "rev-vdW-DF2 single point on a slab in our DFT code, with a search for lower electronic states, 3 runs (84 to 89 atoms): 63 to 298 s each on 16 vCPUs (AMD EPYC, Intel Xeon).", "r²SCAN+rVV10 single point on a slab in our DFT code, with a search for lower electronic states, 2 runs (84 to 89 atoms): 99 to 120 s each on 16 vCPUs (AMD EPYC).", "optB88-vdW single point on a slab in our DFT code, with a search for lower electronic states, 2 runs (84 to 89 atoms): 31 to 56 s each on 16 vCPUs (AMD EPYC).", "RPBE single point on a slab in our DFT code, with a search for lower electronic states, 2 runs (84 to 89 atoms): 29 to 31 s each on 16 vCPUs (AMD EPYC).", "searches for saddles and their ends with a learned potential, and not DFT (89 atoms): 25 s on one shared H100.", "rev-vdW-DF2 force constants of an adsorbate by finite differences in our DFT code (89 atoms): 278 s on 16 vCPUs (AMD EPYC)."]}